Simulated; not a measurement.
{"material": "Cu(001) on N-ended TaN(10−12) (tungsten carbide structure)", "family": "metal films on conducting carbides and nitrides", "design": {"metal": "Cu(001)", "substrate": "theta-TaN(10-12):N"}, "interface": "Cu(001) on N-ended TaN(10−12) (tungsten carbide structure)", "metal_structure": "fcc", "model": "A clean film on a clean face, at 0 K. It is strained to a common cell with at least six of its atoms to a layer, and never to a smaller one or a multiple of that, even where the two lattices match, so it usually meets the face at many different sites. The work of adhesion is the work to part them, or twice the metal's surface energy if that is less. The contact angle follows from it by the Young–Dupré equation.", "method": "r²SCAN+rVV10 with PAW at 450 eV, in the DFT code. The learned potential PET-MAD searched for the face's reconstruction and the film's placing, and DFT relaxed the lowest that it found, with the ceramic's lower half held and the film's outer layers rigid. There is no dipole correction. Each material's crystal and surface energy, and an insulator's band edges, were calculated once beforehand, and aren't among this design's timed runs.", "check_against_measurements": {"summary": "The work of adhesion was compared with published wetting, mostly read at second hand (Samsonov 1980, Xiao 1996, Nicholas 1998, Frage 2002, and others). Nearly all is of liquid drops, whose works were divided by 0.78, the median ratio of the liquids' measured tensions to the calculated surface energies. Only six pairs on these crystals were scored, too few for a verdict. Changes between Ag, Cu, Co and Ni on TiN were 0.89 J/m² off, against 1.68 for predicting none. The one change of substrate was 2.7 J/m² off, against a single doubtful angle for Co on ZrN, so the least change is supported only for a change of metal. On TiN and TiC, Ag, Cu, Co and Sn came out 0.5 to 1.2 J/m² too high. Pairs that reacted in the laboratory or were disputed were left out, though some are allowed here, such as Co on TiC. The angle was not scored, and the height is unchecked. Those six are all on the rock salt structure. Two that were found later, Cu on Mo₂C and Ag on Ti₂SnC, were missed by 0.1 and 0.2 J/m². The second was calculated to wet fully, so its value is just twice silver's surface energy. The other structures are unchecked, as are films of Sb, Bi and compounds.", "properties": {"work of adhesion": {"bar": "missed, with an error in a change of 1.30 J/m² where at most 0.45 was allowed, on 4 independent changes where 8 were needed", "least_change_taken_as_resolved": "1.5 J/m²"}}}, "warnings": ["This face's ending names its highest atoms, or an ionic crystal's highest cation, which needn't make up its whole outer plane."], "work_of_adhesion_J_per_m2": 2.07, "work_to_part_J_per_m2": 2.07, "work_to_part_before_sides_relax_J_per_m2": 2.58, "work_to_part_by_PET_MAD_J_per_m2": 1.79, "contact_angle_degrees": 89, "metal_surface_energy_J_per_m2": 2.02, "ceramic_surface_energy_mean_of_both_faces_J_per_m2": 3.75, "first_layer_above_highest_ceramic_atom_angstrom": 1.61, "first_layer_to_nearest_ceramic_atom": {"Cu–N": {"least_angstrom": 1.87, "mean_angstrom": 2.35}, "Cu–Ta": {"least_angstrom": 2.68, "mean_angstrom": 2.97}}, "in_the_top_angstrom_of_a_cell_of_the_bare_face": "1 N and 1 Ta", "area_angstrom2": 68.4, "film_principal_strains": [0.0464, -0.063], "angle_as_laid_between_film_shortest_in_plane_bond_and_face_shortest_repeat_degrees": 23.9, "k_mesh": [5, 2, 1], "crystals": ["TaN is indexed in P-6m2, with a = 2.930 Å, c = 2.880 Å, as DFT relaxed it. It started from the Crystallography Open Database's entry 1538016, which PET-MAD relaxed first."], "structure_relaxed_by_PET_MAD": {"cell_angstrom": [[-2.629, 5.237, 0.0], [-11.744, -2.618, 0.0], [0.0, 0.0, 26.187]], "elements": ["N", "N", "N", "N", "Ta", "Ta", "Ta", "Ta", "N", "N", "N", "N", "Ta", "Ta", "Ta", "Ta", "N", "N", "N", "N", "Ta", "Ta", "Ta", "Ta", "N", "N", "N", "N", "Ta", "Ta", "Ta", "Ta", "N", "N", "N", "N", "Ta", "Ta", "Ta", "Ta", "N", "N", "N", "N", "Ta", "Ta", "Ta", "Ta", "N", "N", "N", "N", "Ta", "Ta", "Ta", "Ta", "Cu", "Cu", "Cu", "Cu", "Cu", "Cu", "Cu", "Cu", "Cu", "Cu", "Cu", "Cu", "Cu", "Cu", "Cu", "Cu", "Cu", "Cu", "Cu", "Cu", "Cu", "Cu", "Cu", "Cu", "Cu", "Cu", "Cu", "Cu", "Cu", "Cu", "Cu", "Cu", "Cu", "Cu", "Cu", "Cu", "Cu", "Cu", "Cu", "Cu", "Cu", "Cu", "Cu", "Cu"], "positions_angstrom": [[-0.971, 1.165, 13.602], [-2.231, 3.843, 13.518], [-8.759, 3.852, 13.584], [-7.448, 1.213, 13.495], [-9.256, 1.925, 12.936], [-7.947, -0.69, 12.92], [-2.728, 1.931, 12.93], [-4.055, 4.522, 12.908], [-9.786, -1.63, 12.35], [-11.092, 0.986, 12.35], [-5.886, 3.6, 12.35], [-4.564, 0.997, 12.331], [-11.69, -0.945, 11.749], [-13.0, 1.673, 11.744], [-5.158, -0.941, 11.743], [-6.469, 1.677, 11.73], [-8.487, 0.655, 11.21], [-9.796, 3.275, 11.228], [-1.948, 0.658, 11.224], [-3.272, 3.272, 11.203], [-10.403, 1.332, 10.381], [-9.092, -1.285, 10.378], [-3.87, 1.333, 10.372], [-5.19, 3.954, 10.371], [-11.047, -2.264, 9.999], [-12.36, 0.348, 9.999], [-7.148, 2.972, 9.994], [-5.832, 0.349, 9.993], [-7.755, 1.024, 9.161], [-9.07, 3.642, 9.161], [-1.226, 1.024, 9.161], [-2.541, 3.642, 9.161], [-9.696, 0.049, 8.696], [-11.011, 2.667, 8.696], [-3.167, 0.049, 8.696], [-4.482, 2.667, 8.696], [-11.645, 0.71, 7.897], [-10.33, -1.909, 7.897], [-5.116, 0.71, 7.897], [-6.431, 3.328, 7.897], [-7.06, -0.267, 7.48], [-8.375, 2.351, 7.48], [-3.16, 4.969, 7.48], [-1.846, 2.351, 7.48], [-9.02, 0.388, 6.587], [-10.335, 3.007, 6.587], [-2.491, 0.388, 6.587], [-3.806, 3.007, 6.587], [-10.989, -0.6, 6.297], [-12.303, 2.019, 6.297], [-4.459, -0.6, 6.297], [-5.774, 2.019, 6.297], [-12.951, 0.052, 5.5], [-11.637, -2.566, 5.5], [-6.422, 0.052, 5.5], [-7.737, 2.67, 5.5], [-4.111, 1.849, 15.281], [-2.117, 0.346, 15.29], [-2.664, 3.751, 15.352], [-7.408, 1.591, 15.32], [-5.283, -0.223, 15.044], [-5.889, 3.512, 15.116], [-10.85, 1.382, 15.215], [-9.025, -0.23, 15.342], [-9.642, 3.378, 15.314], [-12.142, -0.604, 15.226], [-12.789, 2.941, 15.064], [-4.382, 3.703, 17.081], [-2.311, 2.006, 17.115], [-0.237, 0.301, 17.067], [-7.733, 3.4, 17.033], [-5.756, 1.752, 17.082], [-3.782, 0.104, 17.043], [-11.281, 3.21, 17.07], [-9.214, 1.557, 17.098], [-7.144, -0.157, 17.098], [-12.602, 1.253, 17.03], [-10.65, -0.372, 17.116], [-4.041, 1.885, 18.907], [-2.017, 0.219, 18.907], [-2.623, 3.79, 18.907], [-7.483, 1.647, 18.907], [-5.459, -0.019, 18.907], [-6.065, 3.552, 18.907], [-10.925, 1.409, 18.907], [-8.901, -0.257, 18.907], [-9.507, 3.314, 18.907], [-12.343, -0.495, 18.907], [-12.948, 3.076, 18.907], [-4.344, 3.671, 20.687], [-2.32, 2.005, 20.687], [-0.296, 0.338, 20.687], [-7.786, 3.433, 20.687], [-5.762, 1.766, 20.687], [-3.738, 0.1, 20.687], [-11.228, 3.195, 20.687], [-9.204, 1.528, 20.687], [-7.18, -0.138, 20.687], [-12.646, 1.29, 20.687], [-10.622, -0.376, 20.687]]}, "structure_relaxed_by_DFT": {"cell_angstrom": [[-2.629, 5.237, 0.0], [-11.744, -2.618, 0.0], [0.0, 0.0, 26.187]], "elements": ["N", "N", "N", "N", "Ta", "Ta", "Ta", "Ta", "N", "N", "N", "N", "Ta", "Ta", "Ta", "Ta", "N", "N", "N", "N", "Ta", "Ta", "Ta", "Ta", "N", "N", "N", "N", "Ta", "Ta", "Ta", "Ta", "N", "N", "N", "N", "Ta", "Ta", "Ta", "Ta", "N", "N", "N", "N", "Ta", "Ta", "Ta", "Ta", "N", "N", "N", "N", "Ta", "Ta", "Ta", "Ta", "Cu", "Cu", "Cu", "Cu", "Cu", "Cu", "Cu", "Cu", "Cu", "Cu", "Cu", "Cu", "Cu", "Cu", "Cu", "Cu", "Cu", "Cu", "Cu", "Cu", "Cu", "Cu", "Cu", "Cu", "Cu", "Cu", "Cu", "Cu", "Cu", "Cu", "Cu", "Cu", "Cu", "Cu", "Cu", "Cu", "Cu", "Cu", "Cu", "Cu", "Cu", "Cu", "Cu", "Cu"], "positions_angstrom": [[-1.008, 1.147, 13.609], [-2.243, 3.825, 13.508], [-8.787, 3.833, 13.59], [-7.48, 1.2, 13.5], [-9.236, 1.945, 12.943], [-7.926, -0.672, 12.905], [-2.71, 1.948, 12.937], [-4.022, 4.541, 12.896], [-9.768, -1.621, 12.343], [-11.079, 1.004, 12.344], [-5.871, 3.616, 12.355], [-4.552, 1.009, 12.33], [-11.666, -0.938, 11.727], [-12.984, 1.68, 11.718], [-5.144, -0.934, 11.726], [-6.452, 1.679, 11.709], [-8.47, 0.659, 11.189], [-9.782, 3.284, 11.208], [-1.937, 0.66, 11.204], [-3.26, 3.282, 11.184], [-10.39, 1.338, 10.377], [-9.079, -1.279, 10.371], [-3.859, 1.338, 10.371], [-5.18, 3.958, 10.371], [-11.034, -2.257, 10.001], [-12.343, 0.356, 10.002], [-7.134, 2.978, 10.001], [-5.816, 0.358, 9.998], [-7.755, 1.024, 9.161], [-9.07, 3.642, 9.161], [-1.226, 1.024, 9.161], [-2.541, 3.642, 9.161], [-9.696, 0.049, 8.696], [-11.011, 2.667, 8.696], [-3.167, 0.049, 8.696], [-4.482, 2.667, 8.696], [-11.645, 0.71, 7.897], [-10.33, -1.909, 7.897], [-5.116, 0.71, 7.897], [-6.431, 3.328, 7.897], [-7.06, -0.267, 7.48], [-8.375, 2.351, 7.48], [-3.16, 4.969, 7.48], [-1.846, 2.351, 7.48], [-9.02, 0.388, 6.587], [-10.335, 3.007, 6.587], [-2.491, 0.388, 6.587], [-3.806, 3.007, 6.587], [-10.989, -0.6, 6.297], [-12.303, 2.019, 6.297], [-4.459, -0.6, 6.297], [-5.774, 2.019, 6.297], [-12.951, 0.052, 5.5], [-11.637, -2.566, 5.5], [-6.422, 0.052, 5.5], [-7.737, 2.67, 5.5], [-4.093, 1.825, 15.268], [-2.11, 0.336, 15.288], [-2.669, 3.752, 15.342], [-7.372, 1.609, 15.321], [-5.222, -0.271, 15.026], [-5.81, 3.497, 15.009], [-10.839, 1.372, 15.16], [-8.997, -0.202, 15.321], [-9.65, 3.377, 15.318], [-12.133, -0.601, 15.219], [-12.751, 2.96, 15.092], [-4.38, 3.695, 17.045], [-2.296, 1.997, 17.083], [-0.229, 0.3, 17.039], [-7.713, 3.393, 17.0], [-5.736, 1.745, 17.056], [-3.765, 0.09, 17.024], [-11.265, 3.204, 17.057], [-9.204, 1.554, 17.064], [-7.126, -0.16, 17.069], [-12.588, 1.243, 16.996], [-10.628, -0.377, 17.081], [-4.026, 1.876, 18.86], [-2.002, 0.21, 18.86], [-2.608, 3.78, 18.86], [-7.468, 1.638, 18.86], [-5.444, -0.028, 18.86], [-6.05, 3.542, 18.86], [-10.91, 1.4, 18.86], [-8.886, -0.266, 18.86], [-9.491, 3.304, 18.86], [-12.328, -0.504, 18.86], [-12.933, 3.066, 18.86], [-4.329, 3.661, 20.641], [-2.305, 1.995, 20.641], [-0.281, 0.329, 20.641], [-7.77, 3.423, 20.641], [-5.747, 1.757, 20.641], [-3.723, 0.091, 20.641], [-11.212, 3.185, 20.641], [-9.189, 1.519, 20.641], [-7.165, -0.147, 20.641], [-12.63, 1.281, 20.641], [-10.607, -0.385, 20.641]]}, "run_times": ["search of a film's placings with PET-MAD (100 atoms): 55 s on 16 vCPUs (AMD EPYC).", "r²SCAN+rVV10 relaxation of a slab, 5 runs (44 to 100 atoms): 22 to 416 s each on 16 vCPUs (AMD EPYC, Intel Xeon)."]}